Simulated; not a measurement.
{"formula": "Zn2VO4", "space_group": "Imma", "property": "altermagnetism and spin splitting", "method": {"name": "r²SCAN+U (U = 1 eV on V)", "program": "dft", "known_error": "Its classing of a given order agreed with a second analysis for all 137 antiferromagnets in our tests, so it is as sure as the calculated order and structure."}, "notes": ["The remaining notes are on the crystal's structure and ground state.", "r²SCAN+U can choose the wrong magnetic order, or give one to a crystal that really has none.", "A U can give moments to a compound with one d electron that really has none, as it does the metal SrVO₃, and VO₂, whose ions really pair."], "structure": {"cell": {"a": 5.928, "b": 5.934, "c": 8.406}, "sites": [["Zn", "4a", 0, 0, 0], ["Zn", "4e", 0, 0.25, 0.6174], ["V", "4c", 0.25, 0.25, 0.25], ["O", "8h", 0, 0.0259, 0.2534], ["O", "8i", 0.2388, 0.25, 0.0271]], "relaxed_in": "r²SCAN+U (U = 1 eV on V)", "starting_structure": "a calculated one from the Materials Project"}, "values": {"is_altermagnet": false, "largest_spin_moment_within_a_sphere_μB": 0.8, "best_other_order_less_best_altermagnet_meV_per_magnetic_atom": -0.7}, "ground_state": {"method": "r²SCAN+U", "program": "dft", "energy_above_hull_meV_per_atom": 20, "magnetic_order": "antiferromagnetic"}, "notes_on_the_results": {"notes": ["In the calculated order, spins are opposed in all of the V–V pairs at 2.96 Å. The real crystal's pattern can be another.", "It isn't an altermagnet, since a translation takes one spin's atoms to the other's, which makes the two spins' bands the same at every k-point. Of the orders that were searched, the best altermagnet lies 0.7 meV per V higher. That compares the best order of each sort on the structure and k-points of the search's rougher runs, and so leaves out what each gains by relaxing."]}}